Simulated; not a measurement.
{"formula": "BaLa2PtO5", "space_group": "P4/mbm", "property": "Seebeck coefficient against doping and temperature", "of": {"carriers": "electrons"}, "method": {"name": "Boltzmann equation at a constant relaxation time, on r²SCAN's bands with spin–orbit coupling", "program": "The DFT code and BoltzTraP2 26.3.1", "known_error": "In our only tests with gaps over 1 eV in r²SCAN, on three oxides and TiCoSb, whose gaps reach 2.2 eV, it fell short of all 14 measured coefficients, typically by a third."}, "notes": ["BoltzTraP2 interpolated the bands from 85 k-points that symmetry leaves distinct, and misses further points near the edges by about 1 meV.", "Each mass is that of one parabolic band with as many electrons and the same conductivity or Seebeck coefficient.", "The values without an axis are for grains of all orientations side by side.", "While one sign of carrier conducts, the coefficient depends on how the relaxation time changes with energy, and not on its length. The second set of values has scattering in proportion to the density of states, which in doped crystals missed measurements by more, nearly always falling short, and sometimes had the wrong sign.", "The highest power factor is sought among the dopings of 10¹⁷ to 10²¹ per cm³ that give the coefficient the carriers' own sign, and leave the Fermi level within 0.5 eV of the gap.", "Doping only moves the Fermi level in the static crystal's bands, which is crude at 10²¹ per cm³. Phonon drag and polarons are left out, and whether the crystal can be so doped or so heated isn't calculated.", "The remaining notes are on the crystal's structure and ground state.", "In our tests on compounds of Rh, Ir, Pd, Pt or Au with oxygen or a halogen, the gap in r²SCAN was typically 30 to 50% narrower than HSE06's, which may itself be too wide.", "With spin–orbit coupling a gap in r²SCAN is usually too narrow, so it needn't be nearer the real one than the gap without."], "values": {"net_doping_per_cm3": [1e+18, 1e+19, 1e+20, 1e+21], "seebeck_coefficient_microvolt_per_K": {"300 K": [-516, -320, -142, -37], "600 K": [-610, -413, -222, -77], "900 K": [-672, -474, -280, -115]}, "seebeck_coefficient_with_scattering_by_density_of_states_microvolt_per_K": {"300 K": [-462, -267, -98, 3], "600 K": [-551, -354, -165, -11], "900 K": [-606, -408, -214, -41]}, "seebeck_coefficient_by_axis_microvolt_per_K": {"a": {"300 K": [-516, -320, -141, -36], "600 K": [-609, -411, -221, -74], "900 K": [-669, -471, -277, -112]}, "c": {"300 K": [-517, -321, -143, -43], "600 K": [-615, -418, -228, -87], "900 K": [-680, -482, -289, -126]}}, "conductivity_over_relaxation_time_1e18_per_ohm_m_s": {"300 K": [0.036, 0.36, 3.5, 26], "600 K": [0.032, 0.32, 3.1, 22], "900 K": [0.025, 0.25, 2.4, 17]}, "conductivity_over_relaxation_time_by_axis_1e18_per_ohm_m_s": {"a": {"300 K": [0.043, 0.42, 4.1, 29], "600 K": [0.037, 0.37, 3.6, 25], "900 K": [0.029, 0.29, 2.8, 19]}, "c": {"300 K": [0.024, 0.24, 2.3, 18], "600 K": [0.022, 0.22, 2.1, 16], "900 K": [0.018, 0.18, 1.7, 13]}}, "fermi_level_above_the_conduction_band_bottom_eV": {"300 K": [-0.09, -0.03, 0.05, 0.25], "600 K": [-0.24, -0.12, 0.01, 0.22], "900 K": [-0.42, -0.24, -0.06, 0.17]}, "conductivity_mass_in_electron_masses": {"300 K": [0.77, 0.78, 0.81, 1.1], "600 K": [0.88, 0.88, 0.91, 1.3], "900 K": [1.1, 1.1, 1.2, 1.6]}, "seebeck_mass_in_electron_masses": {"300 K": [1.2, 1.2, 1.2, 1.2], "600 K": [1.2, 1.2, 1.3, 1.3], "900 K": [1.3, 1.3, 1.3, 1.4]}, "highest_power_factor_over_relaxation_time_1e10_W_per_m_K2_s": {"300 K": 7.0, "600 K": 17, "900 K": 26}, "doping_at_that_power_factor_per_cm3": {"300 K": 1e+20, "600 K": 3e+20, "900 K": 4e+20}, "seebeck_coefficient_at_that_power_factor_microvolt_per_K": {"300 K": -136, "600 K": -150, "900 K": -166}, "gap_of_these_bands_eV": 2.57}, "structure": {"cell": {"a": 6.908, "c": 5.945}, "sites": [["Ba", "2a", 0, 0, 0], ["La", "4h", 0.1753, 0.6753, 0.5], ["Pt", "2d", 0, 0.5, 0], ["O", "2b", 0, 0, 0.5], ["O", "8k", 0.3586, 0.8586, 0.2464]], "relaxed_in": "r²SCAN", "starting_structure": "a measured one from the Crystallography Open Database"}, "ground_state": {"method": "r²SCAN", "program": "dft", "energy_above_hull_meV_per_atom": 0, "magnetic_order": "none"}, "notes_on_the_results": {"notes": ["The bands have a gap of 2.57 eV, against a gap of 2.71 eV without spin–orbit coupling. r²SCAN puts empty f bands too low and filled ones too high, so these results would be unreliable if the narrow f bands of La lay near a band edge, which this calculation doesn't tell.", "Within 0.3 eV of their bottom, the conduction bands have minima at M (one valley, shared by 2 bands) and at Γ (one valley, 0.30 eV higher). Valleys with a barrier of under 15 meV between them count as one."]}, "run_times": {"this_property": ["r²SCAN+SOC single point with band energies, 3 runs (18 atoms, 36 k-points): from 20 s (bands at 19 k-points) to 55 s (bands at 82 k-points) on 16 vCPUs (AMD EPYC), summing to 98 s.", "BoltzTraP2, band interpolation and Boltzmann transport (18 atoms, 12 bands, 85 irreducible k-points): 3 s on 4 vCPUs (Intel Xeon).", "BoltzTraP2, band interpolation and search for valleys (18 atoms, 12 bands, 85 irreducible k-points): 2 s on 4 vCPUs (Intel Xeon).", "Together these used 26 vCPU-minutes."]}}